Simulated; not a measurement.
{"formula": "Ba2LaNbO6", "space_group": "C2/m", "property": "orbital make-up of the electronic states", "method": {"name": "r²SCAN, with Löwdin's projections of the states", "program": "our DFT code", "known_error": "In our tests on 61 crystals, our DFT code and VASP agreed within 0.05 eV on a centre and 1 point on a share nine times in ten, but another choice of orbitals often changes a share by 10 to 60% of itself, and typically moves a centre by 0.1 eV, or by 0.3 for an early metal's d and 0.7 for a metal's p."}, "notes": ["Our DFT code projects the states on free atoms' orbitals, made orthogonal by Löwdin's method, and our own script averages over energy, so counts and shares are approximate.", "A shell's centre is the mean energy of the middle 80% of its filled states, over all its element's atoms, and its marks are the means around their 10% and 90% points. Its count includes its share of the bonds, so a formally empty shell has one too.", "What a shell has below the lowest energy that is counted, as in the 2s bands of N, O and F, is left out, so its count can be short.", "Energies are from the valence-band top, and states are counted down to −12 eV, or −17 for Ba 5p. A shell may have gaps between its marks, so its centre is a mean and needn't be a level. Weight in a distant band can pull a mark far out, and the centre too.", "The shares of the highest filled and the lowest empty state are means over any states that are degenerate with them. Those within 0.3 eV can differ, since a flatter band nearby can outweigh that state.", "The rest of the states lies in shells that aren't named, such as most elements' outer s, or in no orbital, as between the atoms. Most metals' empty p shells aren't projected on, so their neighbours' counts and shares take in part of that weight.", "The empty d shell of Ba is projected on for the shares, and not for the counts.", "The d shells of Ba and La are wide enough to take in part of the neighbours' states, so their weight in the filled states can be too high.", "The f shell of La is empty in the free atom, so its count is mixed in from other states, and its weight in the filled states depends much on the projection.", "These states are calculated without spin–orbit coupling, which would split Ba 5p.", "The remaining notes are on the crystal's structure and ground state.", "In a wide-gap oxide of Ti, V, Nb, Ta, Mo or W, the gap in r²SCAN is typically 0 to 15% below the measured edge of absorption, by our tests."], "values": {"filled_shells": {"Ba 5p": {"electrons_per_atom": 5.9, "centre_eV": -10.71, "lower_mark_eV": -10.9, "upper_mark_eV": -10.1}, "La 5d": {"electrons_per_atom": 1.3, "centre_eV": -2.15, "lower_mark_eV": -5.7, "upper_mark_eV": -0.8}, "La 4f": {"electrons_per_atom": 0.3, "centre_eV": -1.1, "lower_mark_eV": -2.9, "upper_mark_eV": -0.3}, "Nb 4d": {"electrons_per_atom": 2.5, "centre_eV": -2.99, "lower_mark_eV": -3.6, "upper_mark_eV": -2.5}, "O 2p": {"electrons_per_atom": 5.0, "centre_eV": -1.46, "lower_mark_eV": -3.2, "upper_mark_eV": -0.3}}, "shares_within_0.3_eV_of_the_valence_band_top_percent": {"O 2p": 92, "Ba 5d": 2, "La 4f": 1, "the rest": 4}, "shares_within_0.3_eV_of_the_conduction_band_bottom_percent": {"Nb 4d": 59, "La 5d": 21, "Ba 5d": 8, "O 2p": 7, "La 4f": 1, "the rest": 3}, "shares_of_the_highest_filled_state_percent": {"O 2p": 94, "Ba 5d": 1, "the rest": 4}, "shares_of_the_lowest_empty_state_percent": {"Nb 4d": 62, "La 5d": 24, "Ba 5d": 9, "O 2p": 3, "the rest": 3}}, "structure": {"cell": {"a": 10.529, "b": 6.093, "c": 6.171, "beta": 125.14}, "sites": [["Ba", "4i", 0.2478, 0, 0.7407], ["La", "2a", 0, 0, 0], ["Nb", "2d", 0, 0.5, 0.5], ["O", "4i", 0.2737, 0, 0.2011], ["O", "8j", 0.0402, 0.2687, 0.3152]], "relaxed_in": "r²SCAN", "starting_structure": "a measured one from the Crystallography Open Database"}, "ground_state": {"method": "r²SCAN", "program": "our DFT code", "energy_above_hull_meV_per_atom": 0, "magnetic_order": "none"}, "notes_on_the_results": {"notes": ["The highest energy at which Ba 5p holds most of the states is −10.53 eV, and the next band begins 6.70 eV above that."]}, "run_times": {"this_property": ["Our DFT code, r²SCAN single point with density of states, 2 runs (10 atoms, 6×6×6 k-mesh, 13×13×13 k-mesh for the density of states): 37 to 43 s each on 16 vCPUs (AMD EPYC).", "Of these, the runs added for the analysis of the shells used 9.9 vCPU-minutes.", "Of these, the runs added for the analysis of the band edges used 11 vCPU-minutes."]}}